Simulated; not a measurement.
{"formula": "CaSeO3·6H2O", "space_group": "R3", "property": "band gap", "method": {"name": "HSE06, without phonons or spin–orbit coupling, but for the values that name the coupling", "program": "dft", "known_error": "In our tests on crystals of molecules or rare-gas atoms, HSE06's gap was 2 to 4.6 eV narrower than our G₀W₀'s and 3.8 narrower than one measured band gap, though 0.3 above one edge of absorption."}, "notes": ["Coordinates of k are in the reciprocal axes of the conventional cell."], "structure": {"cell": {"a": 9.196, "c": 8.935}, "sites": [["Ca", "3a", 0, 0, -0.0072], ["H", "9b", 0.0096, 0.4055, 0.8103], ["H", "9b", 0.0157, 0.5548, 0.4994], ["H", "9b", 0.0233, 0.1881, 0.2687], ["H", "9b", 0.105, 0.7565, 0.4916], ["Se", "3a", 0, 0, 0.5354], ["O", "9b", 0.0043, 0.2007, 0.1606], ["O", "9b", 0.0064, 0.7897, 0.8579], ["O", "9b", 0.052, 0.1853, 0.4491]], "relaxed_in": "r²SCAN+rVV10", "starting_structure": "a guess, made by putting other elements into another crystal's structure, and relaxing or resizing it with learned potentials"}, "values": {"band_gap_eV": 6.72, "gap_type": "indirect, but nearly direct", "valence_top_at": "zone-boundary point k = (0, 1, 0.5)", "conduction_bottom_at": "zone-boundary point k = (0.5, 0.5, 0)", "least_direct_gap_eV": 6.75, "least_direct_gap_at": "zone-boundary point k = (0.5, 0.5, 0)", "band_gap_with_spin_orbit_eV": 6.71}, "ground_state": {"method": "r²SCAN+rVV10", "program": "dft", "energy_above_hull_meV_per_atom": 5, "band_gap_eV": 5.6, "magnetic_order": "none"}, "notes_on_the_results": {"notes": ["The gap with spin–orbit coupling is HSE06's, less the 0.01 eV that the coupling takes from the gap in r²SCAN on this structure."]}, "run_times": {"this_property": ["HSE06 single point with band energies (23 atoms, 3×3×3 k-mesh, bands at 4 k-points): 22 s on 16 vCPUs (Intel Xeon).", "r²SCAN single point (23 atoms, 54 k-points): 11 s on 4 vCPUs (Intel Xeon).", "r²SCAN single point (23 atoms, 160 k-points): 6 s on 16 vCPUs (Intel Xeon).", "r²SCAN single point with band energies, 2 runs (23 atoms, 54 k-points): 14 s (bands at 71 k-points) and 15 s (bands at 52 k-points) on 16 vCPUs (Intel Xeon).", "r²SCAN single point with band energies (23 atoms, 54 k-points, bands at 15 k-points): 17 s on 4 vCPUs (Intel Xeon).", "r²SCAN+SOC single point with band energies (23 atoms, 54 k-points, with a search for the band edges over many further k-points): 48 s on 16 vCPUs (Intel Xeon).", "Together these used 30 vCPU-minutes.", "Of these, the runs added for a study of the band edges with spin–orbit coupling (methods run: r²SCAN, r²SCAN+SOC) used 24 vCPU-minutes.", "A calculation may also rest on runs that weren't added for it."]}}